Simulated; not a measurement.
{"formula": "Sr6CaMn4O13", "space_group": "P2_1", "property": "Bader charges", "method": {"name": "r²SCAN+U (U = 1.7 eV on Mn), with Bader's analysis of the density", "program": "our DFT code", "known_error": "In our tests on over 100 crystals, our DFT code's and VASP's mean charges of an element differed by 0.01 e in the median, and by about 0.3 e at most, in perchlorates, where our DFT code's match a calculation with all the electrons."}, "notes": ["Sites are numbered by element in the order of the structure's list, and are given only where an element's atoms differ by 0.05 e or more.", "A Bader charge is not an oxidation state: in a salt it's usually smaller, and in an alloy it also counts how the atoms share the space.", "Our own script averages the atoms' charges, and gives any maximum of the density on a bond between two like atoms of a non-metal or metalloid to those atoms.", "The remaining notes are on the crystal's structure and ground state.", "In our tests on oxides, the gap in r²SCAN with a U missed measured ones by 0.5 eV on average, and was about as often too wide as too narrow.", "r²SCAN+U can choose the wrong magnetic order, or give one to a crystal that really has none."], "structure": {"cell": {"a": 6.817, "b": 9.744, "c": 9.989, "beta": 93.94}, "sites": [["Sr", "2a", 0.002, 0, 0.2502], ["Sr", "2a", 0.1619, 0.8598, 0.551], ["Sr", "2a", 0.1642, 0.6413, 0.054], ["Sr", "2a", 0.3339, 0.988, 0.9127], ["Sr", "2a", 0.3369, 0.514, 0.4147], ["Sr", "2a", 0.4925, 0.6758, 0.786], ["Ca", "2a", 0.4946, 0.8207, 0.2912], ["Mn", "2a", 0.0738, 0.1683, 0.676], ["Mn", "2a", 0.078, 0.3346, 0.1726], ["Mn", "2a", 0.272, 0.3209, 0.9654], ["Mn", "2a", 0.2725, 0.1759, 0.4722], ["O", "2a", -0.0006, 0.0013, 0.7512], ["O", "2a", 0.0063, 0.1079, 0.4786], ["O", "2a", 0.0077, 0.3928, 0.9759], ["O", "2a", 0.1599, 0.7532, 0.795], ["O", "2a", 0.1694, 0.7483, 0.2952], ["O", "2a", 0.1758, 0.1713, 0.082], ["O", "2a", 0.1779, 0.3291, 0.585], ["O", "2a", 0.3416, 0.4087, 0.1638], ["O", "2a", 0.3408, 0.0967, 0.6698], ["O", "2a", 0.3525, 0.0229, 0.376], ["O", "2a", 0.3501, 0.4653, 0.8611], ["O", "2a", 0.4941, 0.7271, 0.0561], ["O", "2a", 0.4918, 0.769, 0.5452]], "relaxed_in": "r²SCAN+U (U = 1.7 eV on Mn)", "starting_structure": "a calculated one from the Materials Project"}, "values": {"mean_charges_e": {"Sr": 1.59, "Ca": 1.57, "Mn": 1.63, "O": -1.36}, "charges_of_unlike_sites_e": {"Sr1": 1.6, "Sr2": 1.59, "Sr3": 1.59, "Sr4": 1.61, "Sr5": 1.61, "Sr6": 1.56, "O1": -1.32, "O2": -1.36, "O3": -1.36, "O4": -1.36, "O5": -1.37, "O6": -1.34, "O7": -1.33, "O8": -1.37, "O9": -1.37, "O10": -1.37, "O11": -1.36, "O12": -1.37, "O13": -1.37}, "mean_basin_volumes_Å3": {"Sr": 16.3, "Ca": 11.8, "Mn": 9.4, "O": 14.1}}, "ground_state": {"method": "r²SCAN+U", "program": "our DFT code", "energy_above_hull_meV_per_atom": 24, "magnetic_order": "antiferromagnetic"}, "run_times": {"this_property": ["Our DFT code, r²SCAN+U single point with Bader charges (48 atoms, 60 k-points, spin-polarised): 4.7 min on 16 vCPUs (AMD EPYC)."]}}